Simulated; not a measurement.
{"formula": "Ag2Au3Zn2", "space_group": "Immm", "property": "Bader charges", "method": {"name": "r²SCAN, with Bader's analysis of the density", "program": "our DFT code", "known_error": "In our tests on over 100 crystals, our DFT code's and VASP's mean charges of an element differed by 0.01 e in the median, and by about 0.3 e at most, in perchlorates, where our DFT code's match a calculation with all the electrons."}, "notes": ["Sites are numbered by element in the order of the structure's list, and are given only where an element's atoms differ by 0.05 e or more.", "A Bader charge is not an oxidation state: in a salt it's usually smaller, and in an alloy it also counts how the atoms share the space.", "Our own script averages the atoms' charges, and gives any maximum of the density on a bond between two like atoms of a non-metal or metalloid to those atoms.", "Electrons between the atoms, as in an electride, count as an atom's unless the density has a maximum there.", "The values leave out spin–orbit coupling."], "structure": {"cell": {"a": 2.864, "b": 4.195, "c": 19.456}, "sites": [["Ag", "4i", 0, 0, 0.4282], ["Au", "2a", 0, 0, 0], ["Au", "4j", 0.5, 0, 0.2965], ["Zn", "4j", 0.5, 0, 0.1556]], "relaxed_in": "r²SCAN", "starting_structure": "a calculated one from the Alexandria database"}, "values": {"mean_charges_e": {"Ag": 0.09, "Au": -0.39, "Zn": 0.5}, "charges_of_unlike_sites_e": {"Au1": -0.34, "Au2": -0.42}, "mean_basin_volumes_Å3": {"Ag": 16.3, "Au": 19.7, "Zn": 12.6}}, "ground_state": {"method": "r²SCAN", "program": "our DFT code", "energy_above_hull_meV_per_atom": 66, "magnetic_order": "none"}, "run_times": {"this_property": ["Our DFT code, r²SCAN single point with Bader charges (7 atoms, 784 k-points): 39 s on 4 vCPUs (Intel Xeon)."]}}